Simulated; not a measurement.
{"formula": "Rb3AcPu2S6", "space_group": "C2/m", "property": "orbital make-up of the electronic states", "method": {"name": "r²SCAN+rVV10, with Löwdin's projections of the states", "program": "our DFT code", "known_error": "In our tests on 61 crystals, our DFT code and VASP agreed within 0.05 eV on a centre and 1 point on a share nine times in ten, but another choice of orbitals often changes a share by 10 to 60% of itself, and typically moves a centre by 0.1 eV, or by 0.3 for an early metal's d and 0.7 for a metal's p."}, "notes": ["Our DFT code projects the states on free atoms' orbitals, made orthogonal by Löwdin's method, and our own script averages over energy, so counts and shares are approximate.", "A shell's centre is the mean energy of the middle 80% of its filled states, over all its element's atoms, and its marks are the means around their 10% and 90% points. Its count includes its share of the bonds, so a formally empty shell has one too.", "Energies are from the valence-band top, and states are counted down to −12 eV, or −17 for Rb 4p, Ac 6d, Pu 6d and S 3p. A shell may have gaps between its marks, so its centre is a mean and needn't be a level. Weight in a distant band can pull a mark far out, and the centre too.", "In reality the 5f states of Pu are much changed by spin–orbit coupling and by correlation, which are left out, so their figures are only a rough guide.", "The shares of the highest filled and the lowest empty state are means over any states that are degenerate with them. Those within 0.3 eV can differ, since a flatter band nearby can outweigh that state.", "The rest of the states lies in shells that aren't named, such as most elements' outer s, or in no orbital, as between the atoms. Most metals' empty p shells aren't projected on, so their neighbours' counts and shares take in part of that weight.", "The d shells of Ac and Pu are wide enough to take in part of the neighbours' states, so their weight in the filled states can be too high.", "The f shell of Ac is empty in the free atom, so its count is mixed in from other states, and its weight in the filled states depends much on the projection.", "These states are calculated without spin–orbit coupling, which would split Rb 4p.", "The remaining notes are on the crystal's structure and ground state.", "A partly filled 5f shell has several states in r²SCAN, and a calculation can end in one that is up to 0.1 eV per atom above the lowest, with another gap and another ranking of the magnetic orders.", "r²SCAN puts the filled 5f levels of plutonium too high and the empty ones too low, so the real gap may be much wider than r²SCAN's.", "r²SCAN+rVV10 can choose the wrong magnetic order, or give one to a crystal that really has none."], "caution": "The crystal's structure or ground state is in some doubt; see the notes after the results.", "values": {"filled_shells": {"Rb 4p": {"electrons_per_atom": 6.0, "centre_eV": -11.4, "lower_mark_eV": -12.0, "upper_mark_eV": -11.2}, "Ac 6d": {"electrons_per_atom": 1.7, "centre_eV": null, "lower_mark_eV": null, "upper_mark_eV": -2.1}, "Ac 5f": {"electrons_per_atom": 0.4, "centre_eV": -2.54, "lower_mark_eV": -6.6, "upper_mark_eV": -1.6}, "Pu 6d": {"electrons_per_atom": 2.0, "centre_eV": null, "lower_mark_eV": null, "upper_mark_eV": -2.4}, "Pu 5f": {"electrons_per_atom": 5.3, "centre_eV": -0.67, "lower_mark_eV": -2.1, "upper_mark_eV": -0.1}, "S 3p": {"electrons_per_atom": 4.8, "centre_eV": -2.62, "lower_mark_eV": -3.6, "upper_mark_eV": -1.9}}, "shares_within_0.3_eV_of_the_valence_band_top_percent": {"Pu 5f": 92, "S 3p": 6, "Ac 6d": 1, "Pu 6d": 1, "the rest": 1}, "shares_within_0.3_eV_of_the_conduction_band_bottom_percent": {"Pu 5f": 90, "S 3p": 4, "Pu 6d": 2, "Ac 6d": 1, "the rest": 2}, "shares_of_the_highest_filled_state_percent": {"Pu 5f": 65, "S 3p": 31, "Ac 5f": 2, "the rest": 1}, "shares_of_the_lowest_empty_state_percent": {"Pu 5f": 95, "Ac 6d": 3, "Pu 6d": 1, "S 3p": 1, "the rest": 1}, "other_spins_edge_below_the_valence_band_top_eV": 1.69, "other_spins_edge_above_the_conduction_band_bottom_eV": 0.85, "top_and_bottom_have_opposite_spins": false}, "structure": {"cell": {"a": 7.398, "b": 12.727, "c": 7.981, "beta": 108.01}, "sites": [["Rb", "2a", 0, 0, 0], ["Rb", "4g", 0, 0.3355, 0], ["Ac", "2d", 0, 0.5, 0.5], ["Pu", "4h", 0, 0.1668, 0.5], ["S", "4i", 0.2187, 0, 0.6985], ["S", "8j", 0.2403, 0.3257, 0.6994]], "relaxed_in": "r²SCAN+rVV10", "starting_structure": "a calculated one from the Alexandria database"}, "ground_state": {"method": "r²SCAN+rVV10", "program": "our DFT code", "energy_above_hull_meV_per_atom": 8, "magnetic_order": "ferromagnetic", "kind_of_order_is_decided_in_this_method": false}, "notes_on_the_results": {"notes": ["Part of Ac 6d lies far down, among the s bands, which pull its lower mark down to −12.5 eV, and can pull its centre too, which comes out at −4.37 eV, so neither is given as a value.", "Part of Pu 6d lies far down, among the s bands, which pull its lower mark down to −12.5 eV, and can pull its centre too, which comes out at −4.82 eV, so neither is given as a value.", "The highest energy at which Rb 4p holds most of the states is −10.85 eV, and the next band begins 6.60 eV above that.", "The remaining notes are on the crystal's structure and ground state.", "The ground state's moments on plutonium are the spins alone, without the orbital moments that spin–orbit coupling brings. The real moments on plutonium, and their order, may be quite different, or they may vanish.", "The magnetic order is undecided, since the lowest states are too close to rank with confidence.", "The gap depends on the order: in r²SCAN+rVV10 and on the same k-points, another state, with opposed spins and no net moment, has a gap that is 0.19 eV wider."]}, "run_times": {"this_property": ["Our DFT code, r²SCAN+rVV10 single point with density of states (12 atoms, 100 k-points, 648-point k-mesh for the density of states, spin-polarised): 2.6 min on 16 vCPUs (Intel Xeon)."]}}